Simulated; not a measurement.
{"kind": "a ferroelectric domain wall in a random alloy", "material": "Ga₀.₇₅₀La₀.₂₅₀N", "phase": "wurtzite (P6₃mc), whose non-polar parent has flat hexagonal layers. That phase is assumed, and needn't be the stable one, nor switch in practice", "condition": "on its own relaxed lattice", "wall": "180° wall on (10-10), the zigzag inversion boundary IDB*", "method": "Plane-wave PAW DFT at 0 K, with no applied field and no zero-point energy, in the DFT code, whose builds are named with the runs below. The main method is r²SCAN+rVV10, on whose forces the structures were relaxed. The periodic cell has 216 sites and two walls, and is 26 Å long. It holds one random arrangement (number 1), with the guests spread evenly over the planes, and its lattice is the single domain's, relaxed in the host's shape. The wall's energy is the mean of four walls, from two cells in which the domains have changed places, so that the alloy's local preference for either domain cancels. One wall was then put at four places, 2.9 Å apart, which climbing elastic bands join, with the wall held flat, so that all the rows of atoms in one plane reverse together. A wall that moves row by row meets lower barriers. The learned potential PET-MAD proposed starts and steps. It relaxed 6 shaken copies of each single domain, 11 of each place of the wall and several starting paths for each band, and DFT tried the lowest. A copy of a single domain in which a row had reversed wasn't counted, though in a rich alloy one can be lower. The values in r²SCAN, PBEsol, LDA and HSE06 are single points on the main method's structures, stretched as each one's lattice of the pure host is, which tend to agree better than separate relaxations would. In a rich alloy the pure host's stretch leaves the other methods under stress. The DFT code's energies are on a shifted 2×2×1 k-mesh, at a cutoff of 540 eV (510 in HSE06). Its search for lower electronic states was on for each of those points, which were closed shells, without spin.", "numerical_checks": "One arrangement in a small cell is only a sample. Along one series of AlScN the wall's energy strayed from a smooth trend by up to about 20%. Barriers hold only for the cell that is named, since in AlN eight lone defects' effects on one changed by 100% of their mean size, on average, in a cell of twice the area.", "series": ["The 180° wall on (10-10), the zigzag inversion boundary IDB*, in GaN alloyed with La, in arrangement 1, changing the share of its Ga that is replaced", "The 180° wall on (10-10), the zigzag inversion boundary IDB*, in GaN with about 25% of its Ga replaced, in arrangement 1, changing the guests"], "lab_check": "No measured barrier or binding energy was found, nor any directly measured wall energy, so those are unchecked. The main method met five of six marks on walls' structure and gap, which were set beforehand. At GaN's (10-10) wall one domain's Ga layers lie 7.5 pm along c from the other's N layers, against a measured 8 ± 1 (7% less), and the wall expands by 4.7 pm, against 0 ± 4, which is the miss (1.7% of the planes' spacing; Labat et al., doi:10.1021/acsnano.5b03857). That plane is lower than (11-20), as is seen. The gap there is unchanged within 0.4%, where luminescence suggests a fall of 0.55% (arXiv:1607.04036). That met its mark only barely, so small changes of a gap shouldn't be trusted. In GaN with 31% Sc, the steps between facing columns are 2% larger for the metals, and 15% smaller for N, than those imaged in a film that its authors modelled at that share (arXiv:2312.08645).", "doubts": ["Some of these results are doubtful; see the notes after them."], "wall_energy_mJ_per_m2": {"r²SCAN+rVV10": 104, "r²SCAN": 96, "PBEsol": 86, "LDA": 94, "HSE06": 90}, "mean_barrier_of_the_three_steps_in_both_directions_mJ_per_m2": {"r²SCAN+rVV10": 412, "r²SCAN": 401, "PBEsol": 375, "LDA": 407, "HSE06": 396}, "agreement": "The methods agree on the sign of the wall's energy, and span 17% of the largest value. The methods agree on the sign of the mean barrier to one step of the wall, and span 9% of the largest value.", "frame": "The wall lies in the xy plane, with the domain A above it and B below, and a step moves it upwards, so that B grows. From the non-polar parent, A's cations are shifted against its anions towards +x, and B's towards −x, and at a 90° wall both towards +z as well. A row is a line of atoms along x.", "steps": [{"band": 1, "cations_in_the_rows_that_reverse": {"Ga": 9, "La": 3}, "barrier_upwards_and_downwards_eV": {"r²SCAN+rVV10": [2.414, 3.82], "r²SCAN": [2.356, 3.733], "PBEsol": [2.261, 3.502], "LDA": [2.382, 3.729], "HSE06": [2.345, 3.715]}}, {"band": 2, "cations_in_the_rows_that_reverse": {"Ga": 9, "La": 3}, "barrier_upwards_and_downwards_eV": {"r²SCAN+rVV10": [3.333, 2.989], "r²SCAN": [3.306, 2.948], "PBEsol": [3.064, 2.698], "LDA": [3.215, 2.842], "HSE06": [3.317, 2.902]}}, {"band": 3, "cations_in_the_rows_that_reverse": {"Ga": 9, "La": 3}, "barrier_upwards_and_downwards_eV": {"r²SCAN+rVV10": [3.033, 1.337], "r²SCAN": [2.924, 1.27], "PBEsol": [2.742, 1.199], "LDA": [2.962, 1.338], "HSE06": [2.83, 1.215]}}], "in_r²SCAN+rVV10": {"lattice_Å": {"a": 3.389, "c": 5.389}, "shift_between_the_domains_as_a_share_of_the_pure_host's": 0.982, "wall's_area_in_the_cell_Å2": 109.6, "pure_host's_wall_energy_mJ_per_m2": 343, "bonds_and_charges": {"about": "An ion's neighbours are the counter-ions within 1.27 times the mean of its three shortest bonds.", "in_a_single_domain": {"Ga": {"ions_by_number_of_neighbours": {"4": 81}, "shortest_mean_longest_bond_Å": [1.862, 1.985, 2.219], "least_and_most_Bader_charge": [1.53, 1.65]}, "N": {"least_and_most_Bader_charge": [-1.73, -1.6]}, "La": {"ions_by_number_of_neighbours": {"4": 18, "5": 9}, "shortest_mean_longest_bond_Å": [2.258, 2.396, 2.939], "least_and_most_Bader_charge": [1.79, 1.91]}}, "within_2.9_Å_of_the_walls": {"Ga": {"ions_by_number_of_neighbours": {"4": 36}, "shortest_mean_longest_bond_Å": [1.861, 1.973, 2.279], "least_and_most_Bader_charge": [1.55, 1.67]}, "N": {"least_and_most_Bader_charge": [-1.73, -1.61]}, "La": {"ions_by_number_of_neighbours": {"4": 6, "5": 6}, "shortest_mean_longest_bond_Å": [2.247, 2.42, 2.95], "least_and_most_Bader_charge": [1.82, 1.91]}}}}, "gap_on_the_k-mesh,_which_misses_Γ,_in_a_single_domain_and_with_the_walls_eV": {"r²SCAN+rVV10": [2.03, 2.07], "HSE06": [2.84, 2.89]}, "structure_in_r²SCAN+rVV10": {"about": "The atoms within 2.9 Å of the plane where the domains were joined, in Å.", "cell": [[10.779, 0.0, 0.0], [0.0, 10.167, 0.0], [-0.044, 1.555, 26.316]], "atoms": ["Ga -0.466 6.624 -1.932", "N 3.189 7.086 -2.054", "Ga -0.311 -0.059 -2.103", "N 2.574 -0.070 -1.937", "Ga -0.342 3.663 -1.966", "N 3.199 3.189 -2.093", "Ga 5.144 6.753 -1.879", "N 8.372 6.459 -1.978", "La 4.925 0.026 -1.787", "N 8.475 0.242 -2.064", "Ga 5.113 3.387 -2.006", "N 8.441 3.475 -2.029", "Ga 2.168 8.420 -1.083", "N 0.072 8.423 -0.985", "Ga 2.202 1.741 -1.324", "N 0.274 1.794 -1.684", "La 2.686 5.084 -0.822", "N 0.202 5.143 -0.796", "La 8.152 8.488 -0.786", "N 5.794 8.225 -0.812", "Ga 7.850 1.841 -1.166", "N 5.946 1.973 -0.998", "Ga 7.580 4.940 -1.089", "N 5.493 5.056 -1.027", "Ga 0.336 8.354 1.103", "N 2.289 8.197 0.833", "La -0.082 1.707 0.707", "N 2.280 1.956 0.598", "Ga 0.431 5.167 1.217", "N 2.355 5.074 1.570", "Ga 5.753 8.448 1.136", "N 7.647 8.622 1.579", "Ga 5.857 1.773 0.898", "N 7.993 1.703 0.927", "Ga 5.585 4.977 0.943", "N 7.508 4.674 0.827", "La 2.842 10.250 1.957", "N -0.347 9.923 2.149", "Ga 2.942 3.260 1.857", "N -0.401 3.632 1.999", "Ga 3.060 6.828 2.015", "N -0.141 6.793 2.067", "Ga 8.333 10.306 2.067", "N 5.200 10.273 1.814", "Ga 8.458 3.380 1.888", "N 4.885 3.308 1.628", "La 8.321 6.470 2.055", "N 5.090 6.742 1.946"]}, "notes_on_the_results": {"doubts": ["As those two cells relaxed, 1 of their 108 rows moved by over a third of a reversal, so the walls aren't all flat."]}, "run_times": ["r²SCAN+rVV10 relaxation of the unit cell, with starts or steps proposed by the learned potential PET-MAD, and its Berry phases (4 atoms): 25 s on 8 vCPUs (AMD EPYC).", "r²SCAN+rVV10 relaxations and elastic bands of a clean wall in the DFT code, with starts or steps proposed by the learned potential PET-MAD (36 atoms): 317 s on 8 vCPUs (AMD EPYC).", "r²SCAN+rVV10 single points, with a search for lower electronic states (36 atoms): 57 s on 8 vCPUs (AMD EPYC).", "r²SCAN+rVV10 relaxations of the alloy's two single domains, in the DFT code, with starts or steps proposed by the learned potential PET-MAD (216 atoms): 1,216 s on 16 vCPUs (AMD EPYC).", "r²SCAN+rVV10 relaxations of the alloy with the wall at one place, in the DFT code, with starts or steps proposed by the learned potential PET-MAD, 5 runs (216 atoms): 380 to 984 s each on 16 vCPUs (AMD EPYC 9755, Intel Xeon).", "r²SCAN+rVV10 elastic bands of one step of the wall, in the DFT code, with starts or steps proposed by the learned potential PET-MAD, 3 runs (216 atoms): 6,002 to 21,898 s each on 16 vCPUs (AMD EPYC 9755, Intel Xeon).", "r²SCAN+rVV10 single points, with a search for lower electronic states (216 atoms): 1,552 s on 16 vCPUs (Intel Xeon).", "r²SCAN relaxation of the unit cell, with starts or steps proposed by the learned potential PET-MAD, and its Berry phases (4 atoms): 25 s on 8 vCPUs (AMD EPYC).", "r²SCAN single points, with a search for lower electronic states (216 atoms): 1,219 s on 16 vCPUs (Intel Xeon).", "PBEsol relaxation of the unit cell, with starts or steps proposed by the learned potential PET-MAD, and its Berry phases (4 atoms): 22 s on 8 vCPUs (AMD EPYC).", "PBEsol single points, with a search for lower electronic states (216 atoms): 628 s on 16 vCPUs (AMD EPYC 9R45).", "LDA relaxation of the unit cell, with starts or steps proposed by the learned potential PET-MAD, and its Berry phases (4 atoms): 28 s on 8 vCPUs (AMD EPYC).", "LDA single points, with a search for lower electronic states (216 atoms): 957 s on 16 vCPUs (Intel Xeon).", "HSE06 relaxation of the unit cell, with starts or steps proposed by the learned potential PET-MAD (4 atoms): 28 s on 8 vCPUs (AMD EPYC).", "HSE06 single points, with a search for lower electronic states (216 atoms): 288 s on one H100."]}